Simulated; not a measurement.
{"formula": "TaPd3", "space_group": "I4/mmm", "property": "relaxed structure and ground state", "method": {"name": "LDA", "program": "dft", "in_general": "The crystal is relaxed with density functional theory in a plane-wave PAW code, using LDA, the local density approximation, with spin. DFT starts from a learned potential's guess (PET-MAD or PET-OMat) where that lies near the starting structure, and from the starting structure too where the guess goes far. A few collinear magnetic orders are tried wherever a moment survives, and the relaxation keeps the starting symmetry unless such an order lowers it. All this is at 0 K, for perfectly ordered crystals, without zero-point energy, spin–orbit coupling, a Hubbard U or long-range dispersion forces.", "caveats": ["Its PAW files were made for PBE, and in tests two programs' LDA formation energies typically differed by 0.01 eV per atom, and by 0.02 in oxides."]}, "values": {"volume_Å3_per_atom": 14.58, "density_g_per_cm3": 14.24, "formation_energy_eV_per_atom": -0.541, "band_gap_eV": 0.0, "magnetic_order": "none"}, "structure": {"cell": {"a": 3.844, "c": 7.894}, "sites": [["Ta", "2a", 0, 0, 0], ["Pd", "2b", 0, 0, 0.5], ["Pd", "4d", 0, 0.5, 0.25]], "relaxed_in": "LDA", "starting_structure": "a measured one from the Crystallography Open Database", "before_relaxation": {"space_group": "I4/mmm", "cell": {"a": 3.88, "c": 7.978}, "sites": [["Ta", "2a", 0, 0, 0], ["Pd", "2b", 0, 0, 0.5], ["Pd", "4d", 0, 0.5, 0.25]]}}, "measured": ["Measured at an unlisted temperature: a = 3.880 Å and c = 7.978 Å (Transactions of the Metallurgical Society of AIME 227, 1028, 1963; COD 1523443). The relaxed volume is 2.9% smaller."], "notes_on_the_results": {"notes": ["Relaxed TaPd₃: space group I4/mmm, 4 atoms in the primitive cell, 14.58 Å³ per atom, 14.24 g/cm³", "Neighbours: Ta has 12 Pd (4 at 2.72 and 8 at 2.75 Å) [cuboctahedron]. Pd1 has 4 Ta at 2.72 Å and 8 Pd at 2.75 Å [cuboctahedron]. Pd2 has 8 Pd (4 at 2.72 and 4 at 2.75 Å) and 4 Ta at 2.75 Å [cuboctahedron]. The shortest Ta–Ta distance is 3.84 Å.", "Formation energy: −0.541 eV per atom, from bcc Ta (space group Im-3m) and fcc Pd (space group Fm-3m).", "Magnetism: no moments. No lower state came from starting with parallel or opposed spins.", "Band gap (LDA): none, so it is a metal. The density of states at the Fermi level, averaged over about 0.1 eV, is 0.34 per eV per atom."]}, "run_times": {"this_calculation": ["LDA single point, 8 runs: from 3 s (4 atoms, 600 k-points, light settings) to 8 s (8 atoms, 300 k-points, spin-polarised, light settings) on 4 vCPUs (AMD EPYC), summing to 38 s.", "LDA relaxation, 2 runs (4 atoms): 6 s (800 k-points, 5 steps) and 10 s (3,456 k-points, 4 steps) on 4 vCPUs (AMD EPYC).", "LDA single point with band energies (4 atoms, 800 k-points, bands at 301 k-points): 6 s on 4 vCPUs (AMD EPYC).", "Together these used 4.0 vCPU-minutes."]}}